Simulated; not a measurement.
{"formula": "ZrSnF6", "space_group": "P2/c", "property": "point defect", "of": {"defect": "Zr on Sn's site"}, "method": {"name": "r²SCAN+rVV10 supercell at one k-point, searched from several starting structures in PBEsol, corrected for its size, and set against HSE06's band edges", "program": "VASP 6.6.1, with our DFT code for the band edges and the permittivity, and pydefect 0.10.1 for the correction"}, "notes": ["Charges from +3 to −2 were calculated, in a supercell of 96 atoms whose images lie 10.3 Å apart. There, at one mean-value k-point, away from Γ, VASP relaxed 22 defect structures with PBEsol, and then, with r²SCAN+rVV10, the best at each charge that the defect held. A relaxation stops, often at its first step in the second functional, once it is predicted to gain under 4 meV more in the first or 8 meV in the second, and that gain is counted. One that runs out of steps may have up to 50 meV left. The size correction (after Kumagai and Oba) uses a static permittivity of 10 to 26 by axis.", "Only the nearest neighbours are listed, so longer bonds may be left out.", "The remaining notes are on the crystal's structure and ground state.", "The gap of a halide in r²SCAN+rVV10 is typically 25 to 35% too narrow, by our tests."], "caution": "Some of these results are doubtful; see the notes after them.", "structure": {"cell": {"a": 6.614, "b": 5.128, "c": 7.319, "beta": 120.01}, "sites": [["Zr", "2e", 0, 0.02, 0.25], ["Sn", "2f", 0.5, 0.5294, 0.25], ["F", "4g", 0.1074, 0.1955, 0.0262], ["F", "4g", 0.2351, 0.3075, 0.4157], ["F", "4g", 0.3083, 0.1689, 0.8099]], "relaxed_in": "r²SCAN+rVV10", "starting_structure": "a measured one from the Crystallography Open Database"}, "values": {"stable_charges": null, "transition_levels": null, "formation_energy_with_fermi_level_at_valence_band_top_eV": null, "formation_energy_with_fermi_level_in_mid_gap_eV": null}, "ground_state": {"method": "r²SCAN+rVV10", "program": "our DFT code", "energy_above_hull_meV_per_atom": 0, "magnetic_order": "none"}, "notes_on_the_results": {"notes": ["The band edges are HSE06's, by our DFT code, 5.0 eV apart. Aligned by the mean electrostatic potential, HSE06's valence-band top lies 0.45 eV below r²SCAN+rVV10's, and its conduction-band bottom 0.35 eV above r²SCAN+rVV10's, whose gap is 4.23 eV with the supercell's settings. These values leave out spin–orbit coupling, which narrows the ground state's gap by 0.04 eV. Unless it is said below, a deep level stays put while those edges move, so its depth changes by that edge's shift.", "The defect's levels aren't settled, since at a charge of −2 the whole cell rearranged. Started from the same rearrangement, the perfect supercell gains nothing that matters in PBEsol, so the rearrangement is the defect's own, and reaches too far for this cell.", "The study goes on without counting those runs of the defect, so none of the numbers below is settled. That leaves no calculated state at a charge of −2, though one there may be stable. It may lie far lower, so any formation energy below may be far too high, and any charge beyond those that were calculated is a guess. As the Fermi level rises through the gap, the defect's charge goes from +3 to +2, then +1, then 0, then −1. (+3/+2) lies 0.52 eV above the valence-band top and 4.51 eV below the conduction-band bottom. (+2/+1) lies 3.55 eV above the valence-band top and 1.48 eV below the conduction-band bottom. (+1/0) lies 3.81 eV above the valence-band top and 1.22 eV below the conduction-band bottom. (0/−1) lies 4.06 eV above the valence-band top and 0.96 eV below the conduction-band bottom.", "At a charge of +2, it has 7 F at 1.95 to 2.25 Å, where Sn had 4 F at 2.18 to 2.34 Å, and lies 0.3 Å off the site, and one F atom has moved 1.3 Å towards the defect's site. At a charge of +1, with one unpaired electron and 84% of the atoms' spin on one Zr, it has 7 F at 2.07 to 2.43 Å, where Sn had 4 F at 2.18 to 2.34 Å, and one F atom has moved 0.9 Å towards the defect's site. At a charge of +3, with one unpaired electron and 58% of the atoms' spin on one Sn, it has 7 F at 1.95 to 2.22 Å, where Sn had 4 F at 2.18 to 2.34 Å, and lies 0.3 Å off the site, and one F atom has moved 1.3 Å towards the defect's site. At a charge of 0, it has 6 F at 2.04 to 2.23 Å, where Sn had 4 F at 2.18 to 2.34 Å (of which 1 F is now 3.21 Å away), and lies 1.1 Å off the site, and 3 F atoms have moved 0.6 to 0.7 Å off their sites. At a charge of −1, with one unpaired electron and 71% of the atoms' spin on one Zr, it has 6 F at 2.11 to 2.34 Å, where Sn had 4 F at 2.18 to 2.34 Å (of which 1 F is now 3.38 Å away), and lies 1.2 Å off the site, and one F atom has moved 1.1 Å away from the defect's site.", "Formation energy, not settled: 2.06 eV with the Fermi level in mid-gap (−3.49 eV at the valence-band top and 3.42 eV at the conduction-band bottom), under the conditions of growth that favour the defect most, with chemical potentials, counted from the elements at 0 K, of −5.71 eV for Zr and 0.00 eV for Sn, in equilibrium with elemental Sn and solid ZrF₄ from the Materials Project. Under the conditions that favour it least, it costs 0.69 eV more. Where the energy is below zero, the defect would form until it had moved the Fermi level.", "At a charge of +1 the defect can capture a hole from the valence-band top, which frees 3.55 eV. Its luminescence isn't settled, since its levels aren't, so these numbers are only for information. The atoms then move, by 5.4 amu^½ Å in mass-weighted distance, and give 1.56 eV to phonons, so the emission peaks at 1.99 eV. Of that relaxation, 0.53 eV is the correction for the cell's size, mostly for the ions' polarisation beyond it. The motion and its forces are only those within the cell. By the forces that set off that motion, the phonons' mean energy is 53 meV, and so the Huang–Rhys factor is 29. That makes the band 0.68 eV wide at half its height in the cold, and 0.77 eV at 300 K. The two states' parabolas cross 0.64 eV up, which is the classical barrier to capture without light. Any error in HSE06's gap passes into these energies.", "At a charge of 0 and −2 at least one starting structure didn't settle, or rearranged the whole cell, and is left out. Where Zr has a partly filled d or f shell, its levels are less sure, since r²SCAN misplaces such a shell.", "These further numbers aren't settled. A state at a charge of −2 isn't counted, since the whole cell rearranged. If it is counted, then by r²SCAN+rVV10's own states, at +3, +2, +1, 0, −1 and −2, (0/−2) lies 1.14 eV below the conduction-band bottom.", "The remaining notes are on the crystal's structure and ground state.", "Only estimates put some other structures of this formula higher, so one may still be lower. They rest partly on a stored DFT result in our DFT code's r²SCAN, shifted by a fit to the scale of our DFT code's r²SCAN+rVV10, and partly on a structure that a learned potential relaxed, and DFT didn't."], "on_the_method": {"known_error": "This sort of defect wasn't checked systematically, but donors' levels deeper than 0.1 eV were 0.4 eV from measured ones on average, and anion vacancies' 0.6 eV; formation energies were 0.5 eV off for Schottky and Frenkel pairs, nearly all in halides, and a like calculation of neutral oxygen vacancies was 0.8 eV off."}}, "run_times": {"this_property": ["Our DFT code, r²SCAN single point (16 atoms, 48 k-points): 8 s on 4 vCPUs (AMD EPYC).", "Our DFT code, r²SCAN single point (16 atoms, 180 k-points): 6 s on 16 vCPUs (AMD EPYC).", "Our DFT code, r²SCAN single point with band energies (16 atoms, 48 k-points, bands at 103 k-points): 12 s on 16 vCPUs (Intel Xeon).", "Our DFT code, r²SCAN single point with band energies, 2 runs (16 atoms, 48 k-points): 11 s (bands at 18 k-points) and 12 s (bands at 33 k-points) on 4 vCPUs (AMD EPYC).", "Our DFT code, HSE06 single point with band energies (16 atoms, 30 k-points, bands at 2 k-points): 53 s on 16 vCPUs (AMD EPYC).", "Our DFT code, r²SCAN single point with band energies (16 atoms, 96 k-points, bands at 4 k-points): 9 s on 4 vCPUs (AMD EPYC).", "Our DFT code, r²SCAN DFPT Γ-point phonons, permittivity and Born charges with their ground state (16 atoms, 48 k-points, further k-points of its own for the field's response): 30 s on 16 vCPUs (AMD EPYC).", "pydefect, finite-size charge corrections, 25 runs: 2 s each on 4 vCPUs (Intel Xeon), summing to 50 s.", "Its runs, timed or not, include those on the perfect crystal, and any on an element, but not those behind its hull of competing phases."]}}